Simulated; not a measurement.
{"formula": "YCuSe2", "space_group": "C2/m", "property": "point defect", "of": {"defect": "Pm on Y's site"}, "method": {"name": "r²SCAN supercell at one k-point, searched from several starting structures in PBEsol, corrected for its size, and set against HSE06's band edges, with the 4f electrons of Pm held in the core, as many as Pm³⁺ has", "program": "VASP 6.6.1, with our DFT code for the band edges and the permittivity, and pydefect 0.10.1 for the correction", "known_error": "This sort of defect wasn't checked systematically, but donors' levels deeper than 0.1 eV were 0.4 eV from measured ones on average, and anion vacancies' 0.6 eV; any level at which the 4f shell of Pm gains or loses an electron is missing, and so is any charge that needs one; formation energies were 0.5 eV off for Schottky and Frenkel pairs, nearly all in halides, and a like calculation of neutral oxygen vacancies was 0.8 eV off."}, "notes": ["Charges from +2 to −2 were calculated, in a supercell of 48 atoms whose images lie 9.6 Å apart. There, at one mean-value k-point, away from Γ, VASP relaxed 15 defect structures with PBEsol, and then, with r²SCAN, the best at each charge that the defect held. A relaxation stops, often at its first step in the second functional, once it is predicted to gain under 4 meV more in the first or 8 meV in the second, and that gain is counted. One that runs out of steps may have up to 50 meV left. The size correction (after Kumagai and Oba) uses a static permittivity of 11.2 to 15.9 by axis.", "The 4f electrons of Pm are held in the core, so any band edge, level or trapping that they would bring is left out.", "An electron that might trap itself beside it wasn't sought. Only the nearest neighbours are listed, so longer bonds may be left out.", "The remaining notes are on the crystal's structure and ground state.", "r²SCAN puts Cu's and Ag's filled d levels too high, so such a compound's gap is typically 0.6 to 1.1 eV too narrow, and can close."], "values": {"host_band_gap_eV": 1.97, "stable_charges": [0], "transition_levels": [], "formation_energy_with_fermi_level_at_valence_band_top_eV": {"0": 0.18}, "formation_energy_with_fermi_level_in_mid_gap_eV": 0.18, "growth_for_these_energies": {"favours_the_defect": "most", "chemical_potentials_from_elements_at_0_K_eV": {"Pm": -4.86, "Y": -4.78}, "in_equilibrium_with": ["elemental Cu", "solid Cu₃Se₂ from the Materials Project", "solid Y₂Se₃ from the Materials Project", "solid PmCuSe₂ (structure by analogy)"]}}, "structure": {"cell": {"a": 14.556, "b": 4.07, "c": 7.088, "beta": 117.98}, "sites": [["Y", "4i", 0.2496, 0, 0.255], ["Cu", "4i", 0.0642, 0, 0.4056], ["Se", "4i", 0.1267, 0, 0.7954], ["Se", "4i", 0.3805, 0, 0.7058]], "relaxed_in": "r²SCAN", "starting_structure": "a guess, made by putting other elements into another crystal's structure, and relaxing or resizing it with learned potentials"}, "ground_state": {"method": "r²SCAN", "program": "our DFT code", "energy_above_hull_meV_per_atom": 3, "magnetic_order": "none"}, "notes_on_the_results": {"notes": ["Aligned by the mean electrostatic potential, HSE06's valence-band top lies 0.46 eV below r²SCAN's, and its conduction-band bottom 0.09 eV above r²SCAN's, whose gap is 1.42 eV with the supercell's settings. Unless it is said below, a deep level stays put while those edges move, so its depth changes by that edge's shift.", "The defect is neutral at every Fermi level, with no level in the gap.", "At a charge of 0, it has 6 Se at 2.91 to 2.95 Å and 3 Cu at 3.34 Å, where Y had 6 Se at 2.85 to 2.89 Å and 3 Cu at 3.34 Å.", "These energies put the crystal 3 meV per atom above its competing phases of other formulas, which is within the functional's error, so it is taken as level with them, which narrows the chemical potentials' range or fixes them."]}, "run_times": {"this_property": ["Our DFT code, r²SCAN single point (8 atoms, 48 k-points): 8 s on 4 vCPUs (Intel Xeon).", "Our DFT code, HSE06 single point with band energies (8 atoms, 108 k-points, bands at 2 k-points): 66 s on 16 vCPUs (AMD EPYC).", "Our DFT code, r²SCAN single point with band energies (8 atoms, 108 k-points, bands at 4 k-points): 11 s on 4 vCPUs (Intel Xeon).", "Our DFT code, r²SCAN DFPT Γ-point phonons, permittivity and Born charges with their ground state (8 atoms, 135 k-points, further k-points of its own for the field's response): 59 s on 16 vCPUs (AMD EPYC).", "pydefect, finite-size charge corrections, 12 runs: 1 to 2 s each on 4 vCPUs (AMD EPYC), summing to 22 s.", "Its runs, timed or not, include those on the perfect crystal, and any on an element, but not those behind its hull of competing phases."]}}